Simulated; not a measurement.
{"formula": "ZnMn3O(PO4)3", "space_group": "P2_1/m", "property": "electric field gradients and quadrupole couplings", "method": {"name": "r²SCAN+U (U = 1.7 eV on Mn)", "program": "dft", "known_error": "In our tests on 74 crystals, none a known magnet or with a U, 83 quadrupole couplings lay typically 10% from the measured ones, but small ones can be far off, and in four salts with nearly degenerate d orbitals Fe's Mössbauer splittings were mostly 1.6 to 3 times too large."}, "notes": ["The gradients are for atoms at rest. Vzz is the tensor's principal value of largest size. A coupling is the size of eQVzz/h, for the isotope's tabulated quadrupole moment Q (Stone, IAEA, INDC(NDS)-0833, 2021). A site's number counts its element's sites in the structure's order.", "The gradients are those of the magnetic state, whose order, uneven filling of the orbitals or slight distortion can give a site a gradient or an asymmetry that the structure's symmetry forbids. Where it makes a site's atoms differ, the largest is given. An NQR line leaves out the hyperfine field of that order, which would split it.", "The remaining notes are on the crystal's structure and ground state.", "In our tests on oxides, the gap in r²SCAN with a U missed measured ones by 0.5 eV on average, and was about as often too wide as too narrow.", "r²SCAN+U can choose the wrong magnetic order, or give one to a crystal that really has none."], "caution": "Some of these results are doubtful; see the notes after them.", "values": {"sites": {"Zn": {"Vzz_1e21_V_per_m2": 1.79, "asymmetry": 0.18, "isotope": "67Zn", "quadrupole_coupling_size_MHz": 5.28, "highest_NQR_line_MHz": 1.58}, "Mn1": {"Vzz_1e21_V_per_m2": 1.38, "asymmetry": 0.72, "Vzz_axis": "at 50° to its shortest bond (to O)", "isotope": "55Mn", "quadrupole_coupling_size_MHz": 11.0, "highest_NQR_line_MHz": 3.05}, "Mn2": {"Vzz_1e21_V_per_m2": -6.56, "asymmetry": 0.1, "Vzz_axis": "towards a neighbouring O", "isotope": "55Mn", "quadrupole_coupling_size_MHz": 52.3, "highest_NQR_line_MHz": 15.7}, "Mn3": {"Vzz_1e21_V_per_m2": -3.1, "asymmetry": 0.76, "Vzz_axis": "towards a neighbouring O", "isotope": "55Mn", "quadrupole_coupling_size_MHz": 24.8, "highest_NQR_line_MHz": 6.82}, "P1": {"Vzz_1e21_V_per_m2": -1.68, "asymmetry": 0.96}, "P2": {"Vzz_1e21_V_per_m2": 2.45, "asymmetry": 0.2}, "P3": {"Vzz_1e21_V_per_m2": -2.35, "asymmetry": 0.45}, "O1": {"Vzz_1e21_V_per_m2": 9.07, "asymmetry": 0.34, "isotope": "17O", "quadrupole_coupling_size_MHz": 5.62, "highest_NQR_line_MHz": 1.65}, "O2": {"Vzz_1e21_V_per_m2": -9.17, "asymmetry": 0.04, "isotope": "17O", "quadrupole_coupling_size_MHz": 5.68, "highest_NQR_line_MHz": 1.7}, "O3": {"Vzz_1e21_V_per_m2": 10.8, "asymmetry": 0.44, "isotope": "17O", "quadrupole_coupling_size_MHz": 6.7, "highest_NQR_line_MHz": 1.94}, "O4": {"Vzz_1e21_V_per_m2": -9.99, "asymmetry": 0.78, "isotope": "17O", "quadrupole_coupling_size_MHz": 6.18, "highest_NQR_line_MHz": 1.69}, "O5": {"Vzz_1e21_V_per_m2": 9.39, "asymmetry": 0.77, "isotope": "17O", "quadrupole_coupling_size_MHz": 5.81, "highest_NQR_line_MHz": 1.6}, "O6": {"Vzz_1e21_V_per_m2": 11.1, "asymmetry": 0.04, "isotope": "17O", "quadrupole_coupling_size_MHz": 6.9, "highest_NQR_line_MHz": 2.07}, "O7": {"Vzz_1e21_V_per_m2": 9.19, "asymmetry": 0.74, "isotope": "17O", "quadrupole_coupling_size_MHz": 5.69, "highest_NQR_line_MHz": 1.57}, "O8": {"Vzz_1e21_V_per_m2": -9.24, "asymmetry": 0.95, "isotope": "17O", "quadrupole_coupling_size_MHz": 5.72, "highest_NQR_line_MHz": 1.53}, "O9": {"Vzz_1e21_V_per_m2": 9.83, "asymmetry": 0.48, "isotope": "17O", "quadrupole_coupling_size_MHz": 6.09, "highest_NQR_line_MHz": 1.75}, "O10": {"Vzz_1e21_V_per_m2": -9.46, "asymmetry": 0.69, "isotope": "17O", "quadrupole_coupling_size_MHz": 5.86, "highest_NQR_line_MHz": 1.63}}}, "structure": {"cell": {"a": 7.578, "b": 6.102, "c": 10.535, "beta": 99.17}, "sites": [["Zn", "2e", 0.3771, 0.25, 0.8732], ["Mn", "2a", 0, 0, 0], ["Mn", "2e", 0.3585, 0.25, 0.204], ["Mn", "2e", 0.7688, 0.25, 0.4509], ["P", "2e", 0.2068, 0.25, 0.4739], ["P", "2e", 0.6892, 0.25, 0.1324], ["P", "2e", 0.7229, 0.25, 0.7688], ["O", "2e", 0.0159, 0.25, 0.4061], ["O", "2e", 0.1166, 0.25, 0.0838], ["O", "2e", 0.337, 0.25, 0.3751], ["O", "2e", 0.4956, 0.25, 0.0527], ["O", "2e", 0.6513, 0.25, 0.269], ["O", "2e", 0.7699, 0.25, 0.6361], ["O", "2e", 0.894, 0.25, 0.8708], ["O", "4f", 0.2199, 0.5336, 0.8972], ["O", "4f", 0.2548, 0.0533, 0.5643], ["O", "4f", 0.3996, 0.5598, 0.201]], "relaxed_in": "r²SCAN+U (U = 1.7 eV on Mn)", "starting_structure": "a calculated one from the Materials Project"}, "ground_state": {"method": "r²SCAN+U", "program": "dft", "energy_above_hull_meV_per_atom": 61, "magnetic_order": "ferrimagnetic", "kind_of_order_is_decided_in_this_method": false}, "notes_on_the_results": {"notes": ["By Löwdin's projections, Mn1's d orbitals hold 5.00 electrons, and dxy + dx²−y² − (dxz + dyz)/2 − dz² is +0.06, with z along the axis of Vzz; Mn2's d orbitals hold 4.97 electrons, and dxy + dx²−y² − (dxz + dyz)/2 − dz² is −0.40, with z along the axis of Vzz; Mn3's d orbitals hold 4.94 electrons, and dxy + dx²−y² − (dxz + dyz)/2 − dz² is −0.37, with z along the axis of Vzz. These counts move charge from anions to cations, so they compare only between sites with like neighbours, and to about 0.03 electron. A positive imbalance makes Vzz more positive, but uneven p orbitals, which aren't counted, often outweigh it.", "Where the asymmetry is near 1, Vzz's sign and axis say little.", "The remaining notes are on the crystal's structure and ground state.", "The magnetic order is undecided, since the lowest states are too close to rank with confidence.", "The electrons with a U may settle in several states, and this is the lowest that a search found in this cell."]}, "run_times": {"this_property": ["r²SCAN+U single point with electric field gradients (40 atoms, 96 k-points, spin-polarised): 2.0 min on 16 vCPUs (Intel Xeon).", "r²SCAN+U single point (40 atoms, 96 k-points, spin-polarised): 70 s on 16 vCPUs (AMD EPYC).", "Together these used 51 vCPU-minutes."]}}